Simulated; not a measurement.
{"formula": "Rb3(O2)2F", "space_group": "Immm", "property": "effective masses", "method": {"name": "r²SCAN without spin–orbit coupling or phonons, as the bare bands' conductivity masses, averaged over each edge's carriers at 300 K", "program": "The DFT code and BoltzTraP2 26.3.1"}, "notes": ["A carrier's mass is the harmonic mean over directions.", "The distance to the next band is the least at one k-point, among the states within 0.1 eV of the edge.", "A density-of-states mass is that of one band with both spins which would hold as many carriers.", "The moments are held in their order, which a real crystal may have lost at 300 K. Another order, even of nearly the same energy, can halve or double a heavy mass.", "Coordinates of k are in the reciprocal axes of the conventional cell.", "The remaining notes are on the crystal's structure and ground state.", "Where the moments lie on non-metals, the gap in r²SCAN can be far narrower than a hybrid functional's.", "r²SCAN can choose the wrong magnetic order, or give one to a crystal that really has none."], "caution": "Some of these results are doubtful; see the notes after them.", "structure": {"cell": {"a": 3.931, "b": 4.195, "c": 20.115}, "sites": [["Rb", "2a", 0, 0, 0], ["Rb", "4i", 0, 0, 0.3419], ["O", "4i", 0, 0, 0.1355], ["O", "4i", 0, 0, 0.2017], ["F", "2c", 0.5, 0.5, 0]], "relaxed_in": "r²SCAN", "starting_structure": "a calculated one from the Alexandria database"}, "values": {"electron_mass_mₑ": 6.9, "electron_masses_by_direction_mₑ": {"along a": 3.2, "along b": 9.7, "along c": 49}, "electron_density_of_states_mass_mₑ": 4.7, "effective_density_of_conduction_states_at_300_K_per_cm3": 2.5e+20, "conduction_bottom_at": "zone-boundary point k = (0.5, 0.5, 0)", "distance_to_the_next_conduction_band_of_its_spin_eV": 0.03, "distance_to_the_conduction_bottom_of_the_other_spin_eV": 3.41, "hole_mass_mₑ": 8.9, "hole_masses_by_direction_mₑ": {"along b": 4.4, "along a": 16, "along c": 22}, "hole_density_of_states_mass_mₑ": 5.8, "effective_density_of_valence_states_at_300_K_per_cm3": 3.5e+20, "valence_top_at": "Γ", "distance_to_the_next_valence_band_of_its_spin_eV": 0.11, "distance_to_the_valence_top_of_the_other_spin_eV": 0.57}, "ground_state": {"method": "r²SCAN", "program": "dft", "energy_above_hull_meV_per_atom": 27, "magnetic_order": "ferromagnetic", "kind_of_order_is_decided_in_this_method": false}, "notes_on_the_results": {"notes": ["The gap of these bands, 0.38 eV, is well under HSE06's, 2.07, so their edges may be other states than the real ones, or have other shapes.", "The remaining notes are on the crystal's structure and ground state.", "The crystal's relaxation began in space group C2/m with 8 atoms in the primitive cell, and ended within 0.03 Å of the higher symmetry of space group Immm.", "The magnetic order is undecided, since the lowest states are too close to rank with confidence."], "on_the_method": {"known_error": "We have no test on magnets or on bands as narrow as its electrons' and holes', whose masses depend strongly on the functional, and whose real carriers often hop as small polarons."}}, "run_times": {"this_property": ["r²SCAN single point with band energies, 4 runs (8 atoms, 240 k-points, spin-polarised): from 8 s (bands at 95 k-points) to 19 s (bands at 288 k-points) on 16 vCPUs, summing to 50 s.", "BoltzTraP2, band interpolation and Boltzmann transport (8 atoms, 4 bands, 343 irreducible k-points): 4 s on 4 vCPUs (Intel Xeon).", "Together these used 14 vCPU-minutes."]}}